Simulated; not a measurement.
{"formula": "Tl2Hg3Te4", "space_group": "C2/c", "property": "a U for most anions' p and metals' d shells, and the gap", "method": {"name": "ACBN0, starting from the crystal as relaxed in r²SCAN+rVV10", "program": "Octopus 16.4; Quantum ESPRESSO 7.5", "run_in": "PBEsol+U by ACBN0", "as_run": ["Octopus calculated a U, less its J, for each shell below, from its own orbitals and occupations by ACBN0, self-consistently in PBEsol, without spin or spin–orbit coupling and with no atom moved."], "by_quantity": ["band gap: PBEsol with ACBN0's U's"], "in_general": "ACBN0 gives most anions' p shells and most metals' filled or filling d shells a U, from their Hartree–Fock energy, self-consistently in PBEsol without spin–orbit coupling. Its orbitals aren't orthogonalised, which can change gaps by 1 eV. A magnet starts from its ground state's order, and its orbitals' states aren't searched. On 67 crystals, four magnetic, our tests missed measured gaps by 0.5 eV on average, and by up to 2.4. Octopus calculates the U's and the bands, and Quantum ESPRESSO checks the gap with the same U's. Our own scripts read the gaps from them."}, "notes": ["Octopus calculated a U, less its J, for each shell below, from its own orbitals and occupations by ACBN0, self-consistently in PBEsol, without spin or spin–orbit coupling and with no atom moved.", "The band edges were sought on the k-mesh, and at the ground state's own edges and nearest valleys."], "values": {"band_gap_by_ACBN0_in_eV": 0.99, "mean_U_of_the_most_electronegative_anion's_p_shell_by_ACBN0_in_eV": 2.5}, "structure": {"cell": {"a": 12.718, "b": 7.432, "c": 13.809, "beta": 117.38}, "sites": [["Tl", "8f", 0.1561, 0.0887, 0.0424], ["Hg", "4e", 0, 0.1399, 0.25], ["Hg", "8f", 0.0571, 0.3749, 0.6521], ["Te", "8f", 0.1064, 0.3658, 0.4368], ["Te", "8f", 0.1872, 0.0964, 0.7698]], "relaxed_in": "r²SCAN+rVV10", "starting_structure": "a measured one from the Crystallography Open Database"}, "notes_on_the_results": {"notes": ["Hubbard U: Hg1 5d 10.90, Hg2 5d 10.95, Tl 5d 13.91, Te1 5p 2.44 and Te2 5p 2.47 eV. No other shell gets one. A state counts towards a U by its share on that shell, so the U is smaller, often by half, where the shell's band mixes with another.", "Band gap: those U's give 0.99 eV (Quantum ESPRESSO, which checks it, gives 0.99 eV). It is direct. In plain PBEsol, on the same structure, the gap is 0.58 eV."]}, "run_times": {"this_calculation": ["Octopus, PBEsol ACBN0 self-consistent DFT+U ground state with a second run without U (18 atoms, 2×2×2 k-mesh, 76×44×44 real-space grid): 2.1 h on 32 vCPUs (AMD EPYC)."]}}